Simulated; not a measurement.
{"formula": "Sc6CoAl2", "space_group": "P-62m", "property": "Bader charges", "method": {"name": "r²SCAN, with Bader's analysis of the density", "program": "our DFT code", "known_error": "In our tests on over 100 crystals, our DFT code's and VASP's mean charges of an element differed by 0.01 e in the median, and by about 0.3 e at most, in perchlorates, where our DFT code's match a calculation with all the electrons."}, "notes": ["A Bader charge is not an oxidation state: in a salt it's usually smaller, and in an alloy it also counts how the atoms share the space.", "Our own script averages the atoms' charges, and gives any maximum of the density on a bond between two like atoms of a non-metal or metalloid to those atoms.", "The remaining notes are on the crystal's structure and ground state.", "r²SCAN puts the magnetic metals Cr, Fe and Co too low in energy beside many of their compounds, so one that has been made can seem unstable, most of all where that element is among its competing phases.", "r²SCAN can give a metal moments that are too large, or that the real one lacks, and can choose the wrong order."], "caution": "Some of these results are doubtful; see the notes after them.", "structure": {"cell": {"a": 8.013, "c": 3.393}, "sites": [["Sc", "3f", 0.394, 0, 0], ["Sc", "3g", 0.753, 0, 0.5], ["Co", "1a", 0, 0, 0], ["Al", "2d", "1/3", "2/3", 0.5]], "relaxed_in": "r²SCAN", "starting_structure": "a calculated one from the Open Quantum Materials Database"}, "values": {"mean_charges_e": null}, "ground_state": {"method": "r²SCAN", "program": "our DFT code", "energy_above_hull_meV_per_atom": 37, "magnetic_order": "ferromagnetic"}, "notes_on_the_results": {"notes": ["A run for this analysis departs from the ground state's: a moment differs by 0.79 μB. So one of the two isn't converged, or they are in different states. For that reason its figures, which follow, don't count as the crystal's values.", "Bader charges, in e, as each element's mean: Sc +1.25, Co −2.99 and Al −2.26.", "The atoms' regions have mean volumes, in Å³, of: Sc 14.1, Co 32.2 and Al 35.8."]}, "run_times": {"this_property": ["Our DFT code, r²SCAN single point with Bader charges (9 atoms, 540 k-points, spin-polarised): 3.0 min on 4 vCPUs (AMD EPYC)."]}}